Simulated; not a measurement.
{"formula": "Rb4Au2ICl", "space_group": "P2/m", "property": "band gap", "method": {"name": "HSE06, without phonons or spin–orbit coupling, but for the values that name the coupling", "program": "dft", "known_error": "In our tests on 150 semiconductors to which it gave 1 to 4 eV, HSE06 missed the measured gap by 0.3 eV on average, and was up to about 1 eV too narrow in ionic ones."}, "notes": ["The change that spin–orbit coupling makes to the gap is from HSE06 made self-consistent with it.", "Coordinates of k are in the reciprocal axes of the conventional cell."], "values": {"band_gap_eV": 3.28, "gap_type": "direct", "valence_top_at": "zone-boundary point k = (0.5, 0.5, 0)", "conduction_bottom_at": "zone-boundary point k = (0.5, 0.5, 0)", "least_direct_gap_eV": 3.28, "band_gap_with_spin_orbit_eV": 3.24, "least_direct_gap_with_spin_orbit_eV": 3.24}, "structure": {"cell": {"a": 8.444, "b": 4.863, "c": 8.498, "beta": 109.24}, "sites": [["Rb", "2m", 0.2674, 0, 0.755], ["Rb", "2n", 0.2662, 0.5, 0.2554], ["Au", "1a", 0, 0, 0], ["Au", "1e", 0.5, 0.5, 0], ["I", "1f", 0, 0.5, 0.5], ["Cl", "1g", 0.5, 0, 0.5]], "relaxed_in": "r²SCAN+rVV10", "starting_structure": "a calculated one from the Alexandria database"}, "ground_state": {"method": "r²SCAN+rVV10", "program": "dft", "energy_above_hull_meV_per_atom": 77, "band_gap_eV": 3.05, "band_gap_with_spin_orbit_eV": 2.96, "magnetic_order": "none"}, "notes_on_the_results": {"notes": ["The conduction bands are as low at the zone-boundary point k = (0, 0, 0.5), to within 0.01 eV."]}, "run_times": {"this_property": ["HSE06 single point (8 atoms, 16 k-points): 14 s on 16 vCPUs (Intel Xeon).", "HSE06 single point with band energies (8 atoms, 12 k-points, bands at 2 k-points): 10 s on 16 vCPUs (Intel Xeon).", "HSE06+SOC single point with band energies (8 atoms, 12 k-points, bands at 2 k-points): 84 s on 16 vCPUs (Intel Xeon).", "Together these used 29 vCPU-minutes."]}}